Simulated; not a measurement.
{"formula": "YAgSn", "space_group": "P6_3mc", "property": "surface energy and work function", "of": {"face": "(1 0 -1 0)", "termination": "half a plane of Y, with AgSn at 1.36 Å beneath it as cut"}, "method": {"name": "r²SCAN on a slab", "program": "dft", "known_error": "In our r²SCAN tests, work functions were 0.2 eV too low on average and up to 0.7 (37 faces of 16 crystals), and five elements' mean surface energies within 21% of measurement; compounds' are untested."}, "notes": ["The surface stress is rough: in our test on one face of a metal, it went from 0.8 to 1.9 N/m with the mesh and the thickness.", "The cut leaves half of one plane on each side, and a face that ends in a whole plane can have very different values.", "The cut breaks 17.1 Y–Ag (3.05 to 3.59 Å), 17.1 Y–Sn (3.17 to 3.43 Å), 5.7 Ag–Sn (2.81 Å) and 5.7 Y–Y (3.72 Å) bonds per nm², for the two new faces together.", "The slab is bare and stoichiometric. A learned potential (PET-OMat) chose its cut and starting positions, from which r²SCAN relaxed it. A reconstruction may have been missed, and no other thickness was tried.", "The values leave out spin–orbit coupling."], "caution": "The crystal's structure or ground state is in some doubt; see the notes after the results.", "values": {"surface_energy_J_per_m2": 1.43, "work_function_eV": 2.6, "tensile_surface_stress_averaged_over_directions_N_per_m": -0.6, "outer_atoms_move_out_from_slab_middle_A": {"Y": -0.48}}, "structure": {"cell": {"a": 4.705, "c": 7.447}, "sites": [["Y", "2a", 0, 0, 0], ["Ag", "2b", "1/3", "2/3", 0.1854], ["Sn", "2b", "1/3", "2/3", 0.7806]], "relaxed_in": "r²SCAN", "starting_structure": "a calculated one from the Materials Project", "slab": {"atoms": 24, "thickness_A": 16.3, "surface_cell": {"a": 4.71, "b": 7.45, "gamma": 90.0}}}, "ground_state": {"method": "r²SCAN", "program": "dft", "energy_above_hull_meV_per_atom": 0, "magnetic_order": "none"}, "notes_on_the_results": {"notes": ["Another cut of this face gives 1.37 J/m².", "The remaining notes are on the crystal's structure and ground state.", "Learned potentials relaxed some other structures of this formula and put them higher, and DFT didn't calculate them, so one may still be lower."]}, "run_times": {"this_property": ["The learned potential PET-OMat, first guess at the structure, which DFT may not use (6 atoms): 9 s on 4 vCPUs (AMD EPYC).", "The learned potential PET-OMat, screening and relaxations of candidate slabs, 3 runs (at most 112 atoms): from 28 s (1 face) to 2.4 min (12 faces) on 16 vCPUs (AMD EPYC), summing to 3.4 min.", "r²SCAN relaxation in a fixed cell, 6 runs (cell with vacuum): from 18 s (12 atoms, 64 k-points, 5 steps) to 5.3 min (60 atoms, 16 k-points, 6 steps) on 16 vCPUs (Intel Xeon), summing to 11 min.", "r²SCAN single point, 7 runs: from 32 s (12 atoms, 756 k-points) to 3.4 min (60 atoms, 30 k-points, cell with vacuum) on 16 vCPUs, summing to 9.1 min.", "r²SCAN single point, 4 runs: from 25 s (6 atoms, 1,296 k-points) to 1.8 min (6 atoms, 1,536 k-points) on 4 vCPUs (Intel Xeon), summing to 4.8 min.", "Together these used 6.6 vCPU-hours.", "These runs were for 6 cuts of its faces together."]}}